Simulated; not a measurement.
{"formula": "Li2GeAt4", "space_group": "C2/m", "property": "effective masses", "method": {"name": "r²SCAN+rVV10 without spin–orbit coupling or phonons, as the bare bands' conductivity masses, averaged over each edge's carriers at 300 K", "program": "The DFT code and BoltzTraP2 26.3.1", "known_error": "Without spin–orbit coupling, masses in compounds of Tl, Pb, Bi, Po or At can be far off, and in our tests on two lead chalcogenides were about four times the measured ones or more."}, "notes": ["A carrier's mass is the harmonic mean over directions.", "The distance to the next band is the least at one k-point, among the states within 0.1 eV of the edge.", "Spin–orbit coupling on its heavy atoms can change the masses markedly.", "Coordinates of k are in the reciprocal axes of the conventional cell.", "The remaining notes are on the crystal's structure and ground state.", "Nearly all the compounds of At from which the hull is built are copies of like elements' compounds, so a missing competing phase is likelier than usual.", "Spin–orbit coupling, left out unless a result names it, is strong in At. In our r²SCAN tests it raised four astatides' formation energies by 0.2 eV per At atom, lowered KAtF₄'s by as much, and narrowed the astatides' gaps by up to 0.9 eV.", "The gap in r²SCAN+rVV10 is typically 20 to 30% too narrow, by our tests.", "With spin–orbit coupling a gap in r²SCAN+rVV10 is usually too narrow, so it needn't be nearer the real one than the gap without."], "caution": "The crystal's structure or ground state is in some doubt; see the notes after the results.", "structure": {"cell": {"a": 16.009, "b": 4.342, "c": 7.619, "beta": 117.99}, "sites": [["Li", "4i", 0.2589, 0, 0.3152], ["Ge", "2a", 0, 0, 0], ["At", "4i", 0.1176, 0, 0.4548], ["At", "4i", 0.3684, 0, 0.0289]], "relaxed_in": "r²SCAN+rVV10", "starting_structure": "a guess, made by putting other elements into a known structure and scaling its cell"}, "values": {"electron_mass_mₑ": 0.23, "electron_masses_by_direction_mₑ": {"along b": 0.13, "at 6° from a": 0.28, "at 6° from the normal to the ab plane": 0.62}, "electron_density_of_states_mass_mₑ": 0.27, "effective_density_of_conduction_states_at_300_K_per_cm3": 3.4e+18, "conduction_bottom_at": "zone-boundary point k = (1, 0, 0)", "distance_to_the_next_conduction_band_eV": 0.88, "hole_mass_mₑ": 0.82, "hole_masses_by_direction_mₑ": {"at 11° from a": 0.5, "along b": 0.9, "at 11° from the normal to the ab plane": 1.8}, "hole_density_of_states_mass_mₑ": 1.4, "effective_density_of_valence_states_at_300_K_per_cm3": 4.3e+19, "valence_top_at": "near k = (1, 0.05, −0.5)", "distance_to_the_next_valence_band_eV": 0.26}, "ground_state": {"method": "r²SCAN+rVV10", "program": "dft", "energy_above_hull_meV_per_atom": 36, "magnetic_order": "none"}, "notes_on_the_results": {"notes": ["The remaining notes are on the crystal's structure and ground state.", "The crystal's relaxation moved far from the starting structure."]}, "run_times": {"this_property": ["r²SCAN+rVV10 single point with band energies, 2 runs (7 atoms, 48 k-points): 17 s (bands at 14 k-points) and 32 s (bands at 72 k-points) on 4 vCPUs (Intel Xeon).", "r²SCAN+rVV10 single point with band energies, 4 runs (7 atoms, 48 k-points): from 23 s (bands at 259 k-points) to 35 s (bands at 320 k-points) on 16 vCPUs (Intel Xeon), summing to 1.9 min.", "BoltzTraP2, band interpolation and Boltzmann transport (7 atoms, 4 bands, 595 irreducible k-points): 27 s on 4 vCPUs (AMD EPYC).", "Together these used 35 vCPU-minutes."]}}